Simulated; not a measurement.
{"formula": "Cs2HfF6", "space_group": "P-3m1", "property": "relaxed structure and ground state", "method": {"name": "r²SCAN+rVV10", "program": "dft", "spin_orbit_shift_from": {"band gap": "r²SCAN+rVV10+SOC", "formation energy": "r²SCAN+rVV10+SOC"}, "in_general": "The crystal is relaxed with density functional theory in a plane-wave PAW code, using r²SCAN+rVV10, with spin. That is r²SCAN, a meta-GGA functional, with the nonlocal rVV10 term for dispersion forces. DFT starts from a learned potential's guess (PET-MAD or PET-OMat) where that lies near the starting structure, and from the starting structure too where the guess goes far. A few collinear magnetic orders are tried wherever a moment survives, and the relaxation keeps the starting symmetry unless such an order lowers it. All this is at 0 K, for perfectly ordered crystals, without zero-point energy, spin–orbit coupling or a Hubbard U.", "caveats": ["In tests, the formation energies of hafnium's oxides and nitrides differed by up to 0.07 eV per atom between programs that used the same functional."]}, "values": {"volume_Å3_per_atom": 18.79, "density_g_per_cm3": 5.48, "formation_energy_eV_per_atom": -3.761, "cohesive_energy_eV_per_atom": 5.27, "band_gap_eV": 8.24, "least_direct_gap_eV": 8.24, "formation_energy_with_spin_orbit_eV_per_atom": -3.76, "band_gap_with_spin_orbit_eV": 8.16, "magnetic_order": "none"}, "structure": {"cell": {"a": 6.32, "c": 4.887}, "sites": [["Cs", "2d", "1/3", "2/3", 0.2984], ["Hf", "1a", 0, 0, 0], ["F", "6i", 0.1528, 0.8472, 0.7742]], "relaxed_in": "r²SCAN+rVV10", "starting_structure": "a measured one from the Crystallography Open Database", "before_relaxation": {"space_group": "P-3m1", "cell": {"a": 6.39, "c": 5}, "sites": [["Cs", "2d", "1/3", "2/3", 0.308], ["Hf", "1a", 0, 0, 0], ["F", "6i", 0.16, 0.84, 0.802]]}}, "measured": ["Measured at an unlisted temperature: a = 6.390 Å and c = 5.000 Å (Bode and Teufer, Zeitschrift für anorganische und allgemeine Chemie 283, 18, 1956; COD 1534289). The relaxed volume is 4.4% smaller. In the measured cell, the relaxed fractional coordinates put every atom within 0.16 Å of its measured place."], "notes_on_the_results": {"notes": ["Relaxed Cs₂HfF₆: space group P-3m1, 9 atoms in the primitive cell, 18.79 Å³ per atom, 5.48 g/cm³", "Neighbours: Cs has 12 F (3 at 3.05, 6 at 3.18 and 3 at 3.24 Å) [CsF₁₂ anticuboctahedron]. Hf has 6 F at 2.00 Å [HfF₆ octahedron]. F has 1 Hf at 2.00 Å and 4 Cs (1 at 3.05, 2 at 3.18 and 1 at 3.24 Å). The shortest Cs–Hf distance is 3.93 Å.", "DFT ends in this structure both from the starting structure and from a learned potential's guess.", "Formation energy: −3.761 eV per atom, from bcc Cs (space group Im-3m), hcp Hf (space group P6_3/mmc) and F₂ molecules.", "Magnetism: no moments survive from a start with parallel spins.", "Band gap (r²SCAN+rVV10): 8.24 eV, direct, at Γ.", "Band gap in r²SCAN+rVV10, with spin–orbit coupling: 8.16 eV, against 8.24 eV without it. With it the gap is direct, or nearly so.", "In r²SCAN+rVV10 the coupling raises the formation energy by 0.001 eV per atom, to −3.760."]}, "run_times": {"this_calculation": ["r²SCAN+rVV10 single point, 4 runs (9 atoms): from 8 s (252 k-points) to 26 s (60 k-points, spin-polarised) on 4 vCPUs (AMD EPYC), summing to 56 s.", "r²SCAN+rVV10 relaxation, 2 runs (9 atoms): 23 s (36 k-points, 5 steps) and 28 s (60 k-points, 6 steps) on 4 vCPUs (AMD EPYC).", "r²SCAN+rVV10 single point with band energies, 2 runs (9 atoms, 80 k-points): 7 s (bands at 4 k-points) and 15 s (bands at 68 k-points) on 4 vCPUs (Intel Xeon).", "r²SCAN+rVV10+SOC single point with band energies (9 atoms, 48 k-points, bands at 11 k-points): 32 s on 4 vCPUs (Intel Xeon 6975P-C).", "Together these used 11 vCPU-minutes."]}}